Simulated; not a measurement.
{"formula": "Sr2RhTiO6", "space_group": "C2/m", "property": "magnetic ordering temperature, exchange couplings and magnons", "method": {"name": "r²SCAN linear response, with a classical Monte Carlo", "program": "The DFT code and UppASD 6.0.2"}, "notes": ["These values belong to the calculated collinear order, which may well not be the real one, and another order would have others.", "The spins are turned slightly, with all the electrons free to relax, and the energy is mapped on E = −Σ J e·e over pairs of unit vectors, so a positive J favours parallel spins.", "The Curie–Weiss temperature is much rougher than an ordering temperature, and can have the wrong sign where couplings compete.", "A coupling's neighbours are the number of such pairs that an atom of its first site has, on average.", "The remaining notes are on the crystal's structure and ground state.", "Without a U, r²SCAN can turn an insulating oxide or halide with moments into a metal.", "r²SCAN can give a metal moments that are too large, or that the real one lacks, and can choose the wrong order."], "caution": "Some of these results are doubtful; see the notes after them.", "values": {"curie_temperature_K": 222, "mean_field_temperature_K": 315, "curie_weiss_temperature_K": 315, "model_keeps_the_order": true, "magnon_bandwidth_meV": 230, "spin_wave_stiffness_meV_Å2": 459, "exchange_stiffness_pJ_per_m": 1.5, "mean_spins_with_what_they_induce_μB": {"Rh": 1.0}, "chief_couplings": [{"pair": "Rh–Rh", "distance_Å": 5.52, "neighbours": 10, "J_meV": 7.9}, {"pair": "Rh–Rh", "distance_Å": 5.54, "neighbours": 2, "J_meV": 7.8}, {"pair": "Rh–Rh", "distance_Å": 7.81, "neighbours": 2, "J_meV": 1.2}, {"pair": "Rh–Rh", "distance_Å": 7.82, "neighbours": 4, "J_meV": 1.1}, {"pair": "Rh–Rh", "distance_Å": 9.57, "neighbours": 16, "J_meV": -0.7}, {"pair": "Rh–Rh", "distance_Å": 9.59, "neighbours": 8, "J_meV": -0.7}]}, "structure": {"cell": {"a": 9.573, "b": 5.521, "c": 5.541, "beta": 125.37}, "sites": [["Sr", "4i", 0.2501, 0, 0.7507], ["Rh", "2a", 0, 0, 0], ["Ti", "2d", 0, 0.5, 0.5], ["O", "4i", 0.2523, 0, 0.2827], ["O", "8j", 0.0155, 0.252, 0.7633]], "relaxed_in": "r²SCAN", "starting_structure": "a calculated one, made by putting other elements into a structure from the Materials Project or the Crystallography Open Database and relaxing it with the learned potential PET-OMat"}, "ground_state": {"method": "r²SCAN", "program": "dft", "energy_above_hull_meV_per_atom": 0, "magnetic_order": "ferromagnetic"}, "notes_on_the_results": {"notes": ["An oxide or a halide without a gap is often a false metal, whose couplings can be far from the real crystal's.", "In this calculation it is a metal.", "All of one atom's couplings add up to: Rh +81.3 meV. The model fades them out between 12 and 24 Å, and each sum is of the faded ones, though the chief couplings are given whole.", "In the model this order is stable against every small turn, so no spiral, canting or other order lies lower.", "Moments this small change their size as they turn, which the model leaves out, so the temperatures may be wrong by a factor of two or more.", "The magnons are from linear spin-wave theory without anisotropy. The higher magnons would be broadened by the electrons' spin flips. The model holds these small moments at a fixed size, so its magnons may be far off.", "The response is on a k-mesh of 729 points, with a smearing of 0.1 eV.", "A metal's distant couplings converge slowly. In our test on 142 metals of up to 16 atoms, by the force theorem, a k-mesh 1.5 times as fine, with the couplings faded out by 36 Å, changed the mean-field temperature by a median 1%. It changed those stiffnesses and magnon speeds that we would give as values by a median 3%, and one in ten by over 14%, and it reversed the order's stability against small turns in 9 of the metals.", "The remaining notes are on the crystal's structure and ground state.", "The ground state leaves out spin–orbit coupling, which is strong on Rh, and can change or remove the moments, and with them the order and any gap."]}, "run_times": {"this_property": ["r²SCAN single point (10 atoms, 5×5×5 k-mesh, spin-polarised, light settings): 11 s on 4 vCPUs (AMD EPYC).", "r²SCAN single point with exchange couplings (10 atoms, 9×9×9 k-mesh, spin-polarised): 10 min on 8 vCPUs (Intel Xeon).", "UppASD, classical Heisenberg Monte Carlo temperature scan with the model's ground state and spin waves (1 spin and 229 couplings per cell, supercells of some thousands of spins): 4.1 min on 2 vCPUs (AMD EPYC).", "Together these used 91 vCPU-minutes."]}}